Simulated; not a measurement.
{"material": "amorphous Ge₂₇Te₃₈S₃₅", "family": "selector and phase-change alloys", "design": {"base": "Te", "second": "Ge", "second_percent": 27, "third": "S", "third_percent": 35, "fourth": null, "fourth_percent": 0}, "nominal_atomic_percent": {"Ge": 27.0, "S": 35.0, "Te": 38.0}, "method": "One cell of this glass, which learned potentials quenched from the melt and DFT then relaxed. One cell's values scatter about the glass's. The melts were cooled under a load, which was chosen to bring six trial glasses near their measured densities. So fast a quench leaves more disorder than a real glass has, and the composition may really crystallise or unmix. VASP then calculated the cells in r²SCAN+rVV10 at one k-point, without spin. A cell counts as relaxed if no force is over 0.15 eV/Å. A learned potential proposes how the ions follow a strain or a field, and directions in which it slides are pinned. That can leave one cell's modulus a fifth too high. The moduli are Voigt's averages, an upper bound. Neighbours are counted within 0.4 Å of the sum of their covalent radii but not across four-membered rings, and their means are over the atoms. The mean bond length averages each kind of bond's median. The formation energy is from the elements' crystals and molecules, whose runs had their own cutoff and k-meshes, with no correction. The electrons' responses are plain r²SCAN's. The spectrum is of independent electrons on a finer mesh, with the empty bands raised by HSE06's shift. Tauc's line is fitted where α is 100,000 to 400,000 per cm. The index is at 1550 nm, from that spectrum alone. The index leaves out the defects' absorption, below the Tauc gap or under 0.25 eV in r²SCAN. A nearly gapless cell's index can be a fifth from the others'.", "check_against_measurements": {"summary": "Against measurements on chalcogenide films and glasses, this method's mean error, and its root-mean-square error in a change, were: density 3% low and 4% (32 cases, and 1 with no value); Young's modulus 14% low and 20% (32 cases); index 7% high and 11% (18 cases); dielectric constant κ 4% high and 24% (8 cases, and 2 with no value); Tauc gap 22% low and 29% (27 cases). Over amorphous materials of all sorts, they were 1% high and 2% for 50 bond lengths, and 1% high and 13% for 53 coordination numbers. Between like materials the Tauc gap did no better than predicting no change. There were too few cases to judge dielectric constant κ. No formation energy or thermal conductivity was compared.", "properties": {"density": {"bar": "met", "least_change_taken_as_resolved": "10%"}, "Young's modulus": {"bar": "missed, with an error in a change of 20%, against a bar of 13% and 44% for predicting no change", "least_change_taken_as_resolved": "22%"}, "refractive index": {"bar": "missed, with an error in a change of 11%, against a bar of 3.5% and 22% for predicting no change", "least_change_taken_as_resolved": "13%"}, "mean bond length": {"bar": "missed, with an error in a change of 2.7% among films, against a bar of 2% and 22% for predicting no change", "least_change_taken_as_resolved": "4%"}, "mean coordination number": {"bar": "missed, with an error in a change of 13% (15% among films), against a bar of 10% and 69% for predicting no change", "least_change_taken_as_resolved": "17%"}}, "failed": {"Tauc gap, between like materials": "an error in a change of 29%, against a bar of 9% and 24% for predicting no change"}}, "atoms_in_the_cell": {"Ge": 27, "S": 35, "Te": 38}, "density_g_per_cm3": 4.266, "youngs_modulus_gpa": 16.578, "mean_coordination": 2.54, "mean_bond_length_angstrom": 2.445, "formation_energy_ev_per_atom": -0.109, "static_dielectric_constant": 12.12, "refractive_index": 3.017, "tauc_gap_ev": 0.891, "bulk_modulus_gpa": 13.244, "shear_modulus_gpa": 6.419, "electronic_dielectric_constant": 8.527, "hse06_gap_between_levels_at_gamma_ev": 1.389, "failures": [], "structure_from_the_learned_potential": {"cubic_cell_side_angstrom": 14.418, "positions_angstrom": {"Ge": [[5.997, 9.259, 13.336], [3.444, 7.483, 2.838], [0.053, 2.217, 4.926], [13.141, 0.527, 10.115], [2.397, 13.077, 1.212], [5.949, 2.696, 7.826], [4.29, 2.549, 10.781], [0.216, 11.114, 0.839], [13.053, 4.233, 2.562], [7.403, 4.572, 1.224], [10.865, 4.931, 14.37], [4.116, 14.371, 13.001], [5.725, 13.314, 1.582], [11.289, 12.535, 0.684], [6.488, 11.782, 4.684], [1.496, 0.68, 11.021], [1.644, 8.185, 6.854], [12.296, 8.813, 0.261], [10.074, 12.78, 5.484], [2.973, 5.638, 9.418], [14.387, 5.545, 5.449], [5.744, 2.081, 3.056], [12.755, 6.574, 12.011], [11.609, 1.028, 3.358], [2.736, 3.694, 6.486], [5.979, 10.083, 9.487], [4.096, 4.766, 1.949]], "S": [[4.86, 4.675, 10.407], [12.903, 4.034, 0.321], [3.901, 13.152, 2.868], [6.517, 0.96, 1.285], [0.474, 12.83, 2.277], [13.593, 6.241, 3.446], [14.142, 7.021, 7.084], [7.203, 11.893, 2.343], [3.639, 2.742, 2.732], [5.552, 1.597, 12.392], [13.421, 3.704, 6.22], [0.666, 0.714, 8.975], [13.796, 7.24, 13.835], [1.79, 4.013, 8.469], [0.352, 2.839, 2.806], [5.313, 12.692, 13.885], [5.434, 4.586, 0.18], [4.496, 1.364, 8.887], [4.928, 4.093, 6.414], [2.109, 5.219, 5.001], [2.284, 2.647, 11.713], [10.636, 6.062, 12.448], [4.923, 5.985, 3.617], [7.222, 3.723, 3.337], [14.066, 0.282, 12.162], [13.182, 0.41, 4.891], [2.299, 11.194, 0.001], [8.515, 11.202, 5.613], [2.406, 6.095, 1.374], [14.008, 9.286, 1.854], [7.276, 1.43, 6.538], [2.526, 0.557, 0.033], [3.107, 13.564, 11.169], [3.46, 7.315, 7.965], [2.028, 1.656, 5.813]], "Te": [[12.039, 12.727, 9.199], [9.438, 4.242, 6.942], [9.461, 0.02, 11.916], [10.285, 14.203, 7.672], [10.81, 3.476, 3.53], [12.197, 0.545, 0.858], [5.208, 11.844, 7.655], [7.956, 7.122, 1.219], [7.253, 7.295, 11.94], [8.177, 11.484, 9.161], [4.485, 10.417, 11.482], [10.586, 6.706, 1.884], [7.888, 7.141, 5.39], [8.56, 10.024, 12.905], [1.277, 8.904, 10.971], [1.919, 6.362, 11.718], [0.905, 10.562, 7.806], [6.445, 7.532, 9.291], [9.99, 8.062, 9.069], [10.596, 10.755, 2.5], [11.209, 9.637, 7.149], [8.873, 12.707, 14.064], [5.861, 9.094, 4.793], [11.195, 5.634, 8.517], [7.782, 3.917, 9.172], [12.955, 8.595, 10.338], [5.611, 0.438, 5.11], [9.28, 0.012, 3.693], [5.146, 9.311, 2.069], [10.416, 7.975, 5.011], [2.615, 12.192, 6.518], [7.239, 13.703, 10.542], [1.894, 8.904, 4.357], [12.228, 11.531, 4.527], [13.842, 4.412, 11.013], [8.979, 3.177, 14.155], [12.899, 11.465, 13.319], [11.649, 2.658, 10.181]]}}, "structure_relaxed_by_dft": {"cubic_cell_side_angstrom": 14.561, "positions_angstrom": {"Ge": [[5.741, 9.436, 13.577], [3.555, 7.578, 2.775], [0.038, 2.235, 5.014], [13.304, 0.555, 10.248], [2.436, 13.225, 1.201], [5.981, 2.753, 7.899], [4.342, 2.634, 10.921], [0.212, 11.279, 0.811], [13.192, 4.251, 2.602], [7.51, 4.554, 1.376], [11.002, 4.957, 14.558], [4.174, 0.029, 13.148], [5.804, 13.486, 1.566], [11.32, 12.683, 0.71], [6.519, 11.919, 4.67], [1.547, 0.743, 11.152], [1.773, 8.22, 6.829], [12.435, 8.922, 0.097], [10.148, 12.824, 5.562], [3.068, 5.706, 9.426], [0.023, 5.598, 5.468], [5.766, 2.087, 3.123], [12.849, 6.543, 12.093], [11.742, 1.013, 3.51], [2.744, 3.704, 6.511], [6.015, 10.289, 9.707], [4.19, 4.812, 1.983]], "S": [[4.918, 4.766, 10.57], [13.068, 4.123, 0.352], [3.965, 13.298, 2.841], [6.564, 1.013, 1.328], [0.535, 12.937, 2.316], [13.776, 6.263, 3.453], [14.391, 7.092, 7.103], [7.292, 12.073, 2.35], [3.675, 2.808, 2.81], [5.601, 1.687, 12.545], [13.586, 3.78, 6.277], [0.698, 0.761, 9.107], [13.946, 7.323, 13.851], [1.861, 4.06, 8.524], [0.293, 2.783, 2.856], [5.367, 12.89, 13.996], [5.576, 4.526, 0.257], [4.546, 1.448, 9.025], [4.938, 4.058, 6.404], [2.154, 5.221, 4.992], [2.32, 2.728, 11.835], [10.743, 5.962, 12.57], [5.01, 6.086, 3.622], [7.25, 3.719, 3.479], [14.263, 0.295, 12.292], [13.311, 0.421, 5.073], [2.3, 11.361, 14.519], [8.548, 11.292, 5.644], [2.541, 6.156, 1.311], [14.169, 9.388, 1.719], [7.288, 1.421, 6.637], [2.564, 0.59, 0.044], [3.182, 13.788, 11.294], [3.592, 7.362, 7.968], [2.018, 1.659, 5.876]], "Te": [[12.174, 12.891, 9.421], [9.546, 4.11, 7.024], [9.521, 0.1, 12.09], [10.4, 14.229, 7.772], [10.965, 3.487, 3.614], [12.4, 0.453, 1.036], [5.357, 12.068, 7.84], [8.031, 7.133, 1.387], [7.221, 7.453, 12.403], [8.251, 11.655, 9.411], [4.326, 10.513, 11.602], [10.718, 6.774, 1.859], [7.931, 7.307, 5.513], [8.345, 10.087, 13.2], [1.076, 8.931, 10.851], [1.929, 6.48, 11.668], [1.127, 10.645, 7.708], [6.547, 7.702, 9.68], [9.867, 8.001, 8.859], [10.7, 10.848, 2.484], [11.301, 9.665, 7.143], [8.928, 12.978, 14.25], [5.89, 9.193, 4.85], [11.278, 5.618, 8.546], [7.765, 4.095, 9.195], [12.879, 8.458, 10.294], [5.646, 0.453, 5.184], [9.385, 0.046, 3.873], [5.291, 9.399, 1.989], [10.48, 8.067, 5.009], [3.023, 11.942, 6.27], [7.333, 13.957, 10.629], [1.829, 8.853, 4.269], [12.31, 11.678, 4.503], [13.991, 4.424, 11.054], [9.092, 3.199, 14.403], [13.0, 11.68, 13.463], [11.792, 2.674, 10.286]]}}, "run_times": ["melt and quench on a learned NEP in LAMMPS, and an anneal on PET-MAD-S 1.6, 6 runs (100 atoms): 1,091 to 1,186 s each on 4 vCPUs (AMD EPYC).", "r²SCAN+rVV10 relaxation in VASP, 6 runs (100 atoms): 667 to 1,399 s each on 16 vCPUs (AMD EPYC, Intel Xeon).", "r²SCAN response to a field in VASP, 4 runs (100 atoms): 1,172 to 3,529 s each on 16 vCPUs (AMD EPYC, Intel Xeon).", "r²SCAN+rVV10 force constants in VASP, 4 runs (100 atoms): 523 to 760 s each on 16 vCPUs (AMD EPYC, Intel Xeon).", "r²SCAN+rVV10 elastic constants in VASP, 6 runs (100 atoms): 725 to 2,017 s each on 16 vCPUs (AMD EPYC, Intel Xeon).", "HSE06 levels in VASP, 4 runs (100 atoms): 158 to 250 s each on 16 vCPUs (AMD EPYC, Intel Xeon).", "r²SCAN optical spectrum in VASP, 4 runs (100 atoms): 525 to 1,304 s each on 16 vCPUs (AMD EPYC, Intel Xeon)."]}